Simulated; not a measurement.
{"formula": "Y2Pd3PtIn2", "space_group": "P3m1", "property": "relaxed structure and formation energy", "method": {"name": "r²SCAN", "program": "dft", "known_error": "On alloys and other crystals with few anions or none in our tests, it missed measured formation enthalpies by 0.05 eV per atom and volumes by 1.5% on average. Its competing phases and elements may have used any of our builds. Put on one zero, their energies agreed within 0.13 meV per atom in nine of ten, but about one magnetic run in fifty ended in another state."}, "notes": ["A learned potential took the relaxation's first steps, and DFT finished it. No distortion of lower symmetry was looked for, except any that an order of spins or orbitals brings, so the crystal may be unstable against one.", "The values with spin–orbit coupling rest on a further run, with no atom moved. All the others leave it out.", "The hull is built from a list of measured and predicted phases of these elements, in the same method. Most of those were relaxed by a learned potential and then loosely by DFT, which in a few left the potential's cell as it was.", "In our tests the cohesive energies of 22 transition metals missed by 0.4 eV per atom on average, and a compound carries its elements' errors in proportion.", "The states at the Fermi level are averaged over about 0.1 eV.", "A label such as Y1 counts that element's sites, in the structure's order.", "The formation energy is relative to hcp Y (ferromagnetic in r²SCAN, unlike the real metal; the moments lower that metal by about 40 meV per Y atom), fcc Pd (ferromagnetic in r²SCAN, unlike the real metal; the moments lower that metal by about 10 meV per Pd atom), fcc Pt and tetragonal In.", "Our list of phases has no other structure of this formula, so none was compared."], "values": {"formation_energy_eV_per_atom": -0.935, "energy_above_hull_meV_per_atom": 4, "cohesive_energy_eV_per_atom": 4.81, "band_gap_eV": 0.0, "states_at_fermi_level_per_eV_per_atom": 0.58, "unenhanced_sommerfeld_coefficient_mJ_per_K2_per_mol_of_atoms": 1.36, "density_g_per_cm3": 9.47, "volume_Å3_per_atom": 20.2, "magnetic_order": "none", "formation_energy_with_spin_orbit_eV_per_atom": -0.927, "band_gap_with_spin_orbit_eV": 0.0, "states_at_fermi_level_with_spin_orbit_per_eV_per_atom": 0.58, "dimensions_of_bonding": 3, "is_polar": true, "nearest_neighbours_Å": {"Pd–In": 2.74, "Pt–In": 2.75, "Y–Pd": 2.99, "Y–Pt": 2.99}, "neighbours": {"Y1": "3 Pt at 2.99 Å, 5 Pd (1 at 3.00, 1 at 3.03 and 3 at 3.05 Å) and 6 In (3 at 3.43 and 3 at 3.49 Å)", "Y2": "7 Pd (3 at 2.99, 1 at 3.00 and 3 at 3.03 Å), 1 Pt at 3.01 Å and 6 In (3 at 3.45 and 3 at 3.46 Å)", "Pd1": "3 In at 2.76 Å, 1 Pd at 2.91 Å, 4 Y (3 at 2.99 and 1 at 3.00 Å) and 3 Pt at 3.08 Å", "Pd2": "3 In at 2.74 Å, 4 Pd (1 at 2.91 and 3 at 3.04 Å) and 4 Y at 3.03 Å", "Pd3": "3 In at 2.74 Å, 1 Pt at 2.93 Å, 4 Y (1 at 3.00 and 3 at 3.05 Å) and 3 Pd at 3.04 Å", "Pt": "3 In at 2.75 Å, 4 Pd (1 at 2.93 and 3 at 3.08 Å) and 4 Y (3 at 2.99 and 1 at 3.01 Å)", "In1": "3 Pt at 2.75 Å, 3 Pd at 2.76 Å and 6 Y (3 at 3.43 and 3 at 3.45 Å)", "In2": "6 Pd at 2.74 Å and 6 Y (3 at 3.46 and 3 at 3.49 Å)"}, "lowest_mixture_of_other_formulas": [{"formula": "YPd3In2", "space_group": "Pnma", "share_of_atoms": 0.375, "formation_energy_eV_per_atom": -0.791, "structure_is_by_analogy": true}, {"formula": "YPtIn", "space_group": "P-62m", "share_of_atoms": 0.375, "formation_energy_eV_per_atom": -1.126, "structure_is_from": "the Materials Project"}, {"formula": "YPd3", "space_group": "Pm-3m", "share_of_atoms": 0.25, "formation_energy_eV_per_atom": -0.883, "structure_is_from": "the Materials Project"}], "energy_above_that_mixture_meV_per_atom": 4}, "structure": {"cell": {"a": 4.568, "c": 8.943}, "sites": [["Y", "1a", 0, 0, 0], ["Y", "1b", "1/3", "2/3", 0.4939], ["Pd", "1a", 0, 0, 0.3358], ["Pd", "1a", 0, 0, 0.6612], ["Pd", "1b", "1/3", "2/3", 0.8297], ["Pt", "1b", "1/3", "2/3", 0.1578], ["In", "1c", "2/3", "1/3", 0.2447], ["In", "1c", "2/3", "1/3", 0.7445]], "relaxed_in": "r²SCAN", "before_relaxation": {"source": "a calculated one from the Open Quantum Materials Database", "space_group": "P3m1", "cell": {"a": 4.602, "c": 8.97}, "sites": [["Y", "1a", 0, 0, 0], ["Y", "1b", "1/3", "2/3", 0.494], ["Pd", "1a", 0, 0, 0.3352], ["Pd", "1a", 0, 0, 0.6596], ["Pd", "1b", "1/3", "2/3", 0.8307], ["Pt", "1b", "1/3", "2/3", 0.1573], ["In", "1c", "2/3", "1/3", 0.2448], ["In", "1c", "2/3", "1/3", 0.7448]]}}, "notes_on_the_results": {"notes": ["No lower state came from starting with parallel or opposed spins."]}, "run_times": {"relaxation_and_ground_state": ["The learned potential PET-MAD, first guess at the structure, which DFT may not use (8 atoms): 10 s on 4 vCPUs (Intel Xeon).", "r²SCAN single point, 8 runs (8 atoms): from 12 s (256 k-points, light settings) to 34 s (726 k-points) on 4 vCPUs (AMD EPYC), summing to 2.4 min.", "r²SCAN single point, 4 runs (16 atoms, 128 k-points, spin-polarised, light settings): 14 to 23 s each on 16 vCPUs (AMD EPYC), summing to 74 s.", "r²SCAN relaxation (8 atoms, 288 k-points, 4 steps): 10 s on 16 vCPUs (AMD EPYC).", "r²SCAN single point with band energies (8 atoms, 375 k-points, bands at 208 k-points): 14 s on 16 vCPUs (AMD EPYC).", "r²SCAN single point with density of states (8 atoms, 196 k-points, 1,568-point k-mesh for the density of states): 14 s on 16 vCPUs (AMD EPYC).", "r²SCAN+SOC single point with density of states (8 atoms, 196 k-points, 1,568-point k-mesh for the density of states): 29 s on 16 vCPUs (AMD EPYC).", "Together these used 48 vCPU-minutes."]}}